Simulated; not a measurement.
{"material": "amorphous Sb₂₇In₉Se₅₄S₁₀", "nominal_atomic_percent": {"In": 9.0, "S": 10.0, "Sb": 27.0, "Se": 54.0}, "how_its_cells_were_made": "A learned potential (a NEP) cooled 6 melts of about 100 atoms (starting temperature 1200 K) at 2.1 K/ps, under 0.3 GPa, and another, PET-MAD, annealed them. VASP, in r²SCAN+rVV10 without spin, then relaxed each glass's atoms and volume at 0 K. The melts were cooled under a load, which was chosen to bring six trial glasses near their measured densities. So fast a quench leaves more disorder than a real glass has, and the composition may really crystallise or unmix.", "cells": 4, "density": {"method": "The volume that VASP's r²SCAN+rVV10 gave after the learned potential's quench.", "known_error": "It was about 4% under the measured density in 32 chalcogenide glasses and films.", "g_per_cm3": 5.05}, "thermal_conductivity": {"method": "Calculated by the harmonic theory of Allen and Feldman, in r²SCAN+rVV10 without spin, by our plane-wave PAW DFT code. That relaxed each cell's atoms again at its volume, to 0.003 eV/Å, and found its force constants by perturbation theory, at 300 eV and Γ. They were interpolated to 4×4×4 wavevectors. The long-ranged forces of the Born charges are left out in every cell, where the filled and empty levels at that k-point, which may be a defect's, lie within 0.5 eV, and the levels there are smeared by 0.05 eV. A mode's diffusivity sums its couplings to the others by the heat flux, and we gave that sum's delta function a Gaussian's standard deviation of 0.37 to 0.38 meV, which is four spacings of the lower half of the modes. The modes have Bose–Einstein statistics, and the structure is frozen at every temperature. Anharmonicity, the long free paths of sound waves, any electrons' heat and a film's interfaces are left out.", "known_error": "It usually reads low, and it failed its check on changes. For about 35 chalcogenide glasses and films at room temperature, it gave a median of about 0.75 of the measured value, and 0.6 to 1.15 for eight in ten. Most bulk selenides read about 0.7, as did Ge₂Sb₂Te₅, the best-measured film, while one laboratory's films and two Te-rich glasses mostly read high. It followed the changes among bulk Ge–Ga–Se glasses, but among like tellurides it did worse than assuming none. Other temperatures are unchecked, and many such glasses soften or crystallise below 600 K.", "numerical_tests": "In tests on about ten chalcogenide cells, another k-point moved the value at 300 K by up to 4%, and the recommended 500 eV by about 1% at most. Leaving out the Born charges' forces lowered it by 2 to 6%. VASP's force constants, with our own sum, gave 7% more in one cell. Twice the atoms moved GeSe₂'s by −1 ± 3%.", "cautions": ["Some of these results are doubtful; see the notes after them."], "at_300_k_w_per_m_k": 0.172, "its_standard_error_over_the_cells": 0.006, "by_cell_at_300_k_w_per_m_k": {"1": 0.18, "2": 0.181, "3": 0.157, "4": 0.168}, "thermal_diffusivity_at_300_k_mm2_per_s": 0.127, "by_temperature_w_per_m_k": {"100 K": 0.154, "150 K": 0.164, "200 K": 0.168, "250 K": 0.17, "300 K": 0.172, "400 K": 0.173, "500 K": 0.173, "600 K": 0.174}, "notes_on_the_results": {"cautions": ["In cell 1, some interpolated modes away from Γ are imaginary, and are left out.", "In cell 1, halving or doubling the Gaussian changes the value at 300 K by 12%.", "In cell 1, halving or doubling the Gaussian changes the value at 100 K by 14%.", "Cell 2: It had an imaginary mode of 11.6 cm⁻¹ at Γ, and was pushed along that and relaxed again."]}}, "minimum_thermal_conductivity": {"method": "Cahill and Pohl's formula, for comparison, with the speeds of sound from Voigt's averages of VASP's r²SCAN+rVV10 elastic constants. For those a learned potential proposed how the ions follow a strain.", "known_error": "It reads high. For about 35 chalcogenides, the value at 300 K was a median 1.3 times the measured one, and 1.1 to 2.1 for eight in ten. Such cells' Young's moduli average about 14% under the measured ones, so the speeds are probably a little low.", "longitudinal_and_transverse_speeds_km_per_s": [2.38, 1.32], "at_300_k_w_per_m_k": 0.29, "at_high_temperature_w_per_m_k": 0.29}, "thermodynamics": {"method": "Our harmonic sums over the same r²SCAN+rVV10 modes of our DFT code, at constant volume.", "known_error": "They weren't checked against measurements. They leave out anharmonicity, expansion, the glass transition and the configurational entropy.", "heat_capacity_j_per_g_k": {"100 K": 0.207, "150 K": 0.24, "200 K": 0.256, "250 K": 0.264, "300 K": 0.269, "400 K": 0.273, "500 K": 0.276, "600 K": 0.277}, "vibrational_entropy_at_300_k_j_per_k_and_mole_of_atoms": 42.8, "zero_point_energy_mev_per_atom": 24.0}, "vibrations": {"method": "Our sums over the same harmonic r²SCAN+rVV10 modes and Allen–Feldman diffusivities of our DFT code, with the cells pooled. A participation ratio is 1 where all atoms share a mode's energy equally.", "known_error": "They weren't checked against measurements. In four cells of various glasses, VASP's wavenumbers agreed within about 5 cm⁻¹ (root mean square). So small a cell describes the lowest band poorly, and overstates a localised mode's participation ratio.", "columns": ["per cent of the modes", "their mean diffusivity in mm²/s", "per cent of the conductivity at 300 K", "their mean participation ratio at Γ"], "by_wavenumber_per_cm": {"0 to 20": [2.1, 0.555, 9.6, 0.25], "20 to 40": [8.5, 0.3, 21.0, 0.45], "40 to 60": [11.8, 0.209, 20.2, 0.45], "60 to 80": [11.5, 0.161, 15.2, 0.44], "80 to 100": [10.0, 0.125, 10.2, 0.4], "100 to 120": [8.4, 0.099, 6.7, 0.34], "120 to 140": [6.1, 0.07, 3.4, 0.22], "140 to 160": [6.5, 0.06, 3.1, 0.19], "160 to 180": [7.0, 0.056, 3.1, 0.21], "180 to 200": [7.9, 0.06, 3.6, 0.24], "200 to 220": [8.2, 0.051, 3.2, 0.21], "220 to 240": [4.3, 0.019, 0.6, 0.09], "240 to 260": [1.7, 0.006, 0.1, 0.04], "260 to 280": [1.9, 0.006, 0.1, 0.03], "280 to 300": [1.3, 0.003, 0.0, 0.03], "300 to 320": [1.1, 0.002, 0.0, 0.02], "320 to 340": [1.3, 0.005, 0.0, 0.02], "340 to 360": [0.2, 0.001, 0.0, 0.02], "360 to 380": [0.1, 0.0, 0.0, 0.01], "380 to 400": [0.3, 0.0, 0.0, 0.02]}}, "notes_on_the_results": {"remarks": ["4 of the 6 melts showed Bragg peaks at first, and ended amorphous only when cooled again, faster.", "2 of the 6 melts ended with crystallites or stacked layers, and are left out."]}, "run_times": ["r²SCAN+rVV10 relaxation, perturbation theory and Allen–Feldman sums in our DFT code, 4 runs (100 atoms): 819 to 1,699 s each on 16 vCPUs (AMD EPYC)."]}